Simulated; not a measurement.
{"formula": "CdSiAsP", "space_group": "I2_12_12_1", "property": "point defect", "of": {"defect": "Al on Si's site"}, "method": {"name": "HSE06 supercell at one k-point, with the atoms held where r²SCAN left them after a search in PBEsol, and corrected for its size", "program": "VASP 6.6.1, with our DFT code for the band gap and the permittivities, and pydefect 0.10.1 for the correction", "known_error": "Only two deep acceptors' levels were checked, which were 0.06 and 0.13 eV deeper than measured."}, "notes": ["Charges from +1 to −1 were calculated, in a supercell of 48 atoms whose images lie 10.7 Å apart. There, at one mean-value k-point, away from Γ, VASP relaxed seven defect structures with PBEsol, and then, with r²SCAN, the best at each charge that the defect held. A relaxation stops, often at its first step in the second functional, once it is predicted to gain under 4 meV more in the first or 8 meV in the second, and that gain is counted. One that runs out of steps may have up to 50 meV left. The size correction (after Kumagai and Oba) uses a static permittivity of 12.6 to 13.2 by axis.", "Only the nearest neighbours are listed, so longer bonds may be left out.", "A shallow level's depth isn't the hybrid's own, since the model takes its mass and permittivity from the study in r²SCAN.", "The remaining notes are on the crystal's structure and ground state.", "The gap in r²SCAN is typically 20 to 30% too narrow, by our tests."], "caution": "Some of these results are doubtful; see the notes after them.", "values": {"host_band_gap_eV": 1.85, "stable_charges": [0, -1], "transition_levels": [{"charges": "0/-1", "above_valence_band_eV": 0.03, "below_conduction_band_eV": 1.82, "kind": "shallow acceptor"}]}, "structure": {"cell": {"a": 5.766, "b": 5.846, "c": 10.705}, "sites": [["Cd", "4c", 0, 0.25, 0.1173], ["Si", "4c", 0, 0.25, 0.6208], ["As", "4a", 0.2884, 0, 0.25], ["P", "4b", 0.25, 0.5485, 0]], "relaxed_in": "r²SCAN", "starting_structure": "a calculated one, made by putting other elements into a structure from the Materials Project or the Crystallography Open Database and relaxing it with the learned potential PET-OMat"}, "ground_state": {"method": "r²SCAN", "program": "our DFT code", "energy_above_hull_meV_per_atom": 6, "magnetic_order": "none"}, "notes_on_the_results": {"notes": ["VASP then ran HSE06 on three of the defect's structures and on the perfect cell, with the atoms held. Those are the states that were stable in r²SCAN or might become so, and the hybrid hasn't tested any other charge. The valence-band top is the perfect cell's highest level, moved by r²SCAN's step from its k-point to the true top, and the gap of 1.8 eV is HSE06's by our DFT code.", "As the Fermi level rises through the gap, the defect's charge goes from 0 to −1. (0/−1) is shallow: no deeper state of its hole was found, and a hydrogen-like model with a calculated band mass of 0.33 free-electron masses binds it by roughly 0.027 eV. No positive state was found to be stable in the gap (though the crossing (+1/−1) lies only 0.07 eV inside the valence band).", "Counting from the valence-band top, the study from r²SCAN's energies, in the same gap, has (0/−1) shallow, about 0.027 eV from the valence-band top by a hydrogen-like model.", "At a charge of −1, it has 2 P at 2.34 Å and 2 As at 2.41 Å, where Si had 2 P at 2.27 Å and 2 As at 2.35 Å.", "In HSE06 some of the charge is in a band at a charge of 0, so that state is left out.", "These further numbers aren't settled. A state at a charge of 0 isn't counted, since some of the charge is in a band. If it is counted, then by HSE06's own states, at +1, 0 and −1, (0/−1) lies 0.14 eV above the valence-band top. The energy of so spread a hole depends on the cell. At its one k-point, the perfect crystal's highest filled level lies 0.21 eV below the valence-band top, and the hole gains up to 0.12 eV by exchange with itself."]}, "run_times": {"this_property": ["Our DFT code, r²SCAN single point (8 atoms, 72 k-points): 8 s on 4 vCPUs (AMD EPYC).", "Our DFT code, HSE06 single point with band energies (8 atoms, 75 k-points, bands at 5 k-points): 75 s on 16 vCPUs (AMD EPYC).", "Our DFT code, r²SCAN single point with band energies (8 atoms, 5×5×5 k-mesh, bands at 4 k-points): 13 s on 4 vCPUs (AMD EPYC).", "Our DFT code, r²SCAN DFPT Γ-point phonons, permittivity and Born charges with their ground state (8 atoms, 128 k-points, further k-points of its own for the field's response): 43 s on 16 vCPUs (AMD EPYC).", "pydefect, finite-size charge corrections, 8 runs: 1 to 2 s each on 4 vCPUs, summing to 15 s.", "Its runs, timed or not, include those on the perfect crystal, and the semilocal search for the defect's structures."]}}